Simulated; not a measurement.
{"formula": "K3Th2NpN6", "space_group": "C2/m", "property": "spin–orbit splittings at the band edges", "method": {"name": "r²SCAN with spin–orbit coupling", "program": "dft", "known_error": "In our tests on 11 semiconductors with no atom heavier than tellurium, r²SCAN's split-off energies were typically 5% under the measured ones (in Carrier and Wei, arXiv:cond-mat/0403409), while its gaps are usually too narrow, and its spin splittings have had only one test against measurement (Sakano et al., arXiv:1205.3005)."}, "notes": ["The bands, and so the gap, were made self-consistent with spin–orbit coupling, with no atom moved.", "The crystal has an inversion, which with time reversal keeps every level twofold, so no band's spins are split.", "Coordinates of k are in the reciprocal axes of the conventional cell.", "The remaining notes are on the crystal's structure and ground state.", "With spin–orbit coupling a gap in r²SCAN is usually too narrow, so it needn't be nearer the real one than the gap without."], "structure": {"cell": {"a": 6.278, "b": 10.882, "c": 6.748, "beta": 107.99}, "sites": [["K", "2a", 0, 0, 0], ["K", "4g", 0, 0.3393, 0], ["Th", "4h", 0, 0.1668, 0.5], ["Np", "2d", 0, 0.5, 0.5], ["N", "4i", 0.255, 0, 0.6641], ["N", "8j", 0.2041, 0.3505, 0.6652]], "relaxed_in": "r²SCAN", "starting_structure": "a calculated one from the Alexandria database"}, "values": {"r²SCAN_gap_without_the_coupling_eV": 0.82, "r²SCAN_gap_with_the_coupling_eV": 0.66, "valence_top_at": "zone-boundary point k = (0, 0, 0.5)", "conduction_bottom_at": "zone-boundary point k = (0, 0, 0.5)", "valence_spin_splitting_meV": 0, "valence_spin_splitting_coefficient_α_eV_Å": 0, "conduction_spin_splitting_meV": 0, "conduction_spin_splitting_coefficient_α_eV_Å": 0}, "ground_state": {"method": "r²SCAN", "program": "dft", "energy_above_hull_meV_per_atom": 38, "magnetic_order": "none"}, "notes_on_the_results": {"notes": ["Without the coupling, neither edge is a threefold level that lies clear of the other bands, so no split-off energy is given.", "The remaining notes are on the crystal's structure and ground state.", "At its size, the gap in r²SCAN is typically 20 to 40% too narrow, by our tests, and can be under half the real one."]}, "run_times": {"this_property": ["r²SCAN+SOC single point with band energies (12 atoms, 80 k-points, with a search for the band edges over many further k-points): 1.8 min on 16 vCPUs (AMD EPYC)."]}}